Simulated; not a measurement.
{"formula": "MnPtCuGa", "space_group": "F-43m", "property": "relaxed structure and formation energy", "method": {"name": "r²SCAN", "program": "our DFT code", "known_error": "On magnetic metals in our tests, it missed measured formation enthalpies by 0.08 eV per atom and volumes by 2% on average. Its competing phases and elements may have used any of our builds. Put on one zero, their energies agreed within 0.13 meV per atom in nine of ten, but about one magnetic run in fifty ended in another state."}, "notes": ["A learned potential took the relaxation's first steps, and DFT finished it. No distortion of lower symmetry was looked for, except any that an order of spins or orbitals brings, so the crystal may be unstable against one.", "The values with spin–orbit coupling rest on a further run, with no atom moved and the spins started along c. All the others leave it out. In our tests on six compounds, our DFT code and VASP differed by 0.01 eV per atom on average in the coupling's effect on the formation energy.", "The hull is built from a list of measured and predicted phases of these elements, in the same method. Most of those were relaxed by a learned potential and then loosely by DFT, which in a few left the potential's cell as it was.", "In our tests the cohesive energies of 22 transition metals missed by 0.4 eV per atom on average, and a compound carries its elements' errors in proportion.", "The states at the Fermi level are averaged over about 0.1 eV.", "Our list of phases has no other structure of this formula, so none was compared.", "r²SCAN can give a metal moments that are too large, or that the real one lacks, and can choose the wrong order."], "values": {"formation_energy_eV_per_atom": -0.407, "energy_above_hull_meV_per_atom": 86, "cohesive_energy_eV_per_atom": 4.32, "band_gap_eV": 0.0, "states_at_fermi_level_per_eV_per_atom": 0.32, "unenhanced_sommerfeld_coefficient_mJ_per_K2_per_mol_of_atoms": 0.75, "density_g_per_cm3": 11.54, "volume_Å3_per_atom": 13.79, "magnetic_order": "ferromagnetic", "kind_of_order_is_decided_in_this_method": true, "net_moment_μB_per_formula_unit": 3.89, "formation_energy_with_spin_orbit_eV_per_atom": -0.396, "band_gap_with_spin_orbit_eV": 0.0, "states_at_fermi_level_with_spin_orbit_per_eV_per_atom": 0.32, "dimensions_of_bonding": 3, "is_polar": false, "nearest_neighbours_Å": {"Mn–Cu": 2.62, "Pt–Cu": 2.62, "Pt–Ga": 2.62}, "neighbours": {"Mn": "4 Cu at 2.62 Å, 4 Ga at 2.62 Å and 6 Pt at 3.02 Å", "Pt": "4 Cu at 2.62 Å, 4 Ga at 2.62 Å and 6 Mn at 3.02 Å", "Cu": "4 Mn at 2.62 Å, 4 Pt at 2.62 Å and 6 Ga at 3.02 Å", "Ga": "4 Pt at 2.62 Å, 4 Mn at 2.62 Å and 6 Cu at 3.02 Å"}, "lowest_mixture_of_other_formulas": [{"formula": "MnPtGa", "space_group": "P6_3/mmc", "share_of_atoms": 0.75, "formation_energy_eV_per_atom": -0.656, "structure_is_from": "the Materials Project"}, {"formula": "Cu", "share_of_atoms": 0.25}], "energy_above_that_mixture_meV_per_atom": 86}, "structure": {"cell": {"a": 6.042}, "sites": [["Mn", "4a", 0, 0, 0], ["Pt", "4b", 0.5, 0.5, 0.5], ["Cu", "4c", 0.25, 0.25, 0.25], ["Ga", "4d", 0.75, 0.75, 0.75]], "relaxed_in": "r²SCAN", "before_relaxation": {"source": "a calculated one from the Open Quantum Materials Database", "space_group": "F-43m", "cell": {"a": 6.064}, "sites": [["Mn", "4a", 0, 0, 0], ["Pt", "4b", 0.5, 0.5, 0.5], ["Cu", "4c", 0.25, 0.25, 0.25], ["Ga", "4d", 0.75, 0.75, 0.75]]}}, "notes_on_the_results": {"notes": ["The formation energy is relative to antiferromagnetic δ-Mn (lower in r²SCAN than its usual form), fcc Pt, fcc Cu and α-Ga."]}, "run_times": {"relaxation_and_ground_state": ["The learned potential PET-OMat, first guess at the structure, which DFT may not use (4 atoms): 7 s on 4 vCPUs (Intel Xeon).", "Our DFT code, r²SCAN single point, 6 runs (spin-polarised): from 6 s (4 atoms, 6×6×6 k-mesh) to 40 s (8 atoms, 864 k-points) on 4 vCPUs (Intel Xeon), summing to 1.9 min.", "Our DFT code, r²SCAN single point, 2 runs (16 atoms, 256 k-points, spin-polarised, light settings): 18 to 23 s each on 16 vCPUs (Intel Xeon).", "Our DFT code, r²SCAN relaxation (4 atoms, 9×9×9 k-mesh, spin-polarised, 5 steps): 14 s on 4 vCPUs (Intel Xeon).", "Our DFT code, r²SCAN relaxation, 2 runs (spin-polarised, 5 steps): 10 s (8 atoms, 392 k-points) and 11 s (4 atoms, 16×16×16 k-mesh) on 16 vCPUs (Intel Xeon).", "Our DFT code, r²SCAN single point with band energies (4 atoms, 16×16×16 k-mesh, bands at 132 k-points, spin-polarised): 36 s on 4 vCPUs (Intel Xeon).", "Our DFT code, r²SCAN single point with density of states (4 atoms, 14×14×14 k-mesh, spin-polarised): 26 s on 4 vCPUs (Intel Xeon).", "Our DFT code, r²SCAN+SOC single point with density of states (4 atoms, 14×14×14 k-mesh): 32 s on 16 vCPUs (Intel Xeon).", "Together these used 38 vCPU-minutes."]}}